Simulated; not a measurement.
{"formula": "CrPSe4", "space_group": "C2/m", "property": "band gap", "method": {"name": "HSE06, without phonons or spin–orbit coupling", "program": "dft", "known_error": "In our tests on 44 magnetic insulators of 3d metals, HSE06 missed the measured gap, mostly an edge of absorption, by 0.7 eV on average, and was usually too wide."}, "notes": ["Whether the gap is direct is judged in the zone of the magnetic cell, which is twice as large as the crystal's primitive cell and folds its bands.", "HSE06 can open a false gap in a magnetic chalcogenide, pnictide or intermetallic compound of V, Cr, Fe, Co or Ni that is really a metal, or make a real gap far too wide: in one of our tests three times the measured one.", "The remaining notes are on the crystal's structure and ground state.", "r²SCAN+rVV10 can choose the wrong magnetic order, or give one to a crystal that really has none."], "values": {"band_gap_eV": 1.27, "gap_type": "direct", "least_direct_gap_eV": 1.27}, "structure": {"cell": {"a": 11.559, "b": 7.596, "c": 6.42, "beta": 91.39}, "sites": [["Cr", "4g", 0, 0.2457, 0], ["P", "4i", 0.2046, 0, 0.8396], ["Se", "4i", 0.1255, 0, 0.1568], ["Se", "4i", 0.3989, 0, 0.8004], ["Se", "8j", 0.1345, 0.2401, 0.6979]], "relaxed_in": "r²SCAN+rVV10", "starting_structure": "a calculated one, made by putting other elements into a structure from the Materials Project or the Crystallography Open Database and relaxing it with the learned potential PET-OMat"}, "ground_state": {"method": "r²SCAN+rVV10", "program": "dft", "energy_above_hull_meV_per_atom": 0, "band_gap_eV": 0.64, "magnetic_order": "antiferromagnetic"}, "run_times": {"this_property": ["HSE06 single point with band energies (24 atoms, 18 k-points, bands at 4 k-points, spin-polarised): 68 s on 32 vCPUs (AMD EPYC)."]}}